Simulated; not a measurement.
{"formula": "Ba5(BO3)3F", "space_group": "Pnma", "property": "elastic stiffness", "method": {"name": "r²SCAN, from the stresses under strains of about 1% with the atoms relaxed, at 0 K", "program": "dft", "known_error": "In our tests of r²SCAN on semiconductors and insulators without moments, the bulk modulus was typically 6% from the measured one (167 crystals), and the shear modulus 4%, mostly too high (57)."}, "notes": ["The constants are the independent ones, in Voigt's notation, with x along a and y in the plane of a and b.", "The first three moduli are a polycrystal's, as Hill's means of Reuss's and Voigt's bounds, and they give the sound speeds and the Debye temperature. The hydrostatic bulk modulus is a single crystal's, in the limit of zero pressure. The minimum conductivity is Cahill's estimate of what vibrations alone would carry in the same solid fully disordered, at high temperature, and isn't the crystal's.", "An elastically stable crystal can still have unstable vibrations.", "The remaining notes are on the crystal's structure and ground state.", "The gap in r²SCAN is typically 20 to 30% too narrow, by our tests."], "values": {"bulk_modulus_GPa": 56.7, "shear_modulus_GPa": 23.9, "young_modulus_GPa": 62.8, "poisson_ratio": 0.32, "elastically_stable": true, "elastic_constants_GPa": {"C11": 82.9, "C12": 28.7, "C13": 45.9, "C22": 92.0, "C23": 36.3, "C33": 126, "C44": 15.1, "C55": 23.9, "C66": 22.2}, "density_g_per_cm3": 5.02, "hydrostatic_bulk_modulus_GPa": 55.2, "bulk_modulus_bounds_GPa": [55.2, 58.1], "shear_modulus_bounds_GPa": [22.8, 24.9], "universal_anisotropy_index": 0.52, "bulk_over_shear_modulus": 2.38, "young_moduli_along_x_y_z_GPa": [63.3, 77.9, 95.9], "linear_compressibilities_along_x_y_z_per_TPa": [7.92, 7.23, 2.96], "longitudinal_sound_speed_km_per_s": 4.2, "transverse_sound_speed_km_per_s": 2.18, "mean_sound_speed_km_per_s": 2.44, "debye_temperature_K": 287, "minimum_lattice_thermal_conductivity_W_per_m_K": 0.74}, "structure": {"cell": {"a": 7.634, "b": 14.835, "c": 10.304}, "sites": [["Ba", "4c", 0.2125, 0.25, 0.021], ["Ba", "8d", 0.0258, 0.6103, 0.2525], ["Ba", "8d", 0.2463, 0.1194, 0.3739], ["B", "4c", 0.2212, 0.25, 0.6145], ["B", "8d", 0.1986, 0.0403, 0.0602], ["O", "4c", 0.067, 0.25, 0.5452], ["O", "4c", 0.2194, 0.25, 0.7493], ["O", "4c", 0.3801, 0.25, 0.5507], ["O", "8d", 0.0919, 0.0892, 0.1429], ["O", "8d", 0.2211, 0.0374, 0.6048], ["O", "8d", 0.2252, 0.0681, 0.9332], ["F", "4c", 0.3958, 0.25, 0.2356]], "relaxed_in": "r²SCAN", "starting_structure": "a measured one from the Crystallography Open Database"}, "ground_state": {"method": "r²SCAN", "program": "dft", "energy_above_hull_meV_per_atom": 0, "magnetic_order": "none"}, "run_times": {"this_property": ["r²SCAN relaxation in a fixed cell for the elastic constants (72 atoms, 16 k-points, 6 steps): 86 s on 16 vCPUs (AMD EPYC).", "r²SCAN relaxation in a fixed cell for the elastic constants, 6 runs (72 atoms, 16 k-points): from 5 s (3 steps) to 6 s (7 steps) on one H100 GPU, summing to 34 s.", "Together these used 23 vCPU-minutes and 34 s of an H100."]}}